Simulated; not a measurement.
{"film": "amorphous InGaZnO₄ of low density (4.75 g/cm³)", "defect": "one added H", "method": "Plane-wave PAW DFT in VASP 6.6.1, with the potentials In_d, Ga_d_GW, Zn, O and H, at 450 eV, in a periodic amorphous cell of about 72 metal atoms, made self-consistent at the one k-point (¼, ¼, ¼). Each run begins with a rough one in PBEsol, which in a charged cell gives a BRMIX warning, as it starts from neutral atoms. Every run is a single point at a structure that r²SCAN relaxed in our DFT code, in a cell that a learned potential had quenched. A defect's structure is a minimum from a search about one site. It needn't be the lowest there, nor its charge the stable one. The cell has one defect for about 100 O, and a uniform background cancels any charge. Its O are matched to the perfect film's by the least movement, which also names any vacant site, and a distance from the defect is from the nearest of that site and its H. r²SCAN and LAK are meta-GGAs, and HSE06 is a screened hybrid. A shift is a core electron's binding energy, as XPS sees it, less its element's mean in the perfect cell. An initial-state shift has no hole, and is that of the depth of r²SCAN's 1s level, for the metals too. A shift with the hole comes from the cost in total energy of taking an electron from one atom's O 1s, In 3d, Ga 2p or Zn 2p shell and out of the cell, while the valence electrons relax, without spin, and the atoms and the other core electrons are held. That cost less the 1s level's depth is set against its mean over eight O, or two atoms of that metal, drawn at random from the perfect cell, and the difference is added to the initial-state shift. A defect's cell is aligned with the perfect one on the levels of the half of the atoms that lie furthest from the defect. The atoms described are any hydroxyl's O, the nearest metal to any H on metal and, where electrons are trapped, the nearby metal or pair of metals whose spheres gain most s electrons in r²SCAN. Beside an H, those must also match the metals that hold the electrons in our DFT code. If that leaves no O or no metal, the most changed one is added, which is that within 4 Å whose 1s level the defect moves most, up or down. In, Ga and Zn count as bonded to O within 2.65, 2.35 and 2.5 Å, and to H within 2.45, 2.2 and 2.25, and H to O within 1.3.", "film's_making": "The film is modelled by 8 cubic, periodic and stoichiometric cells of 168 atoms, with no surface and no hydrogen of their own. A learned potential cooled each from a melt, at 10 K/ps from 1,900 to 700 K, in a swollen box that it then released, which left it less dense, with wider voids. r²SCAN relaxed the cells to zero pressure, though a cube keeps a shear stress of about 1 GPa, and aged them: it put a vacancy (neutral, and +2) or a proton at each O, or a hydride beside each metal atom, relaxed, undid that and relaxed again, and kept any form that was over 0.04 eV lower with no O–O or metal–metal bond. A wider search can still find lower ones. A sputtered or ALD film isn't made so, and its structure may differ.", "known_errors": "An initial-state shift can have the wrong sign beside a defect: in our first 450 or so defects, r²SCAN's hole added 0.4 to 1.0 eV at a hydroxyl, and took 0.3 to 1.0 eV from a metal with trapped electrons, 0.2 ± 0.1 from a hydride's metal and 0.1 ± 0.2 from an O beside a vacancy. Beside a charged defect that was alone, with no free carriers, the shifts would be roughly 0.2 eV higher for each positive charge and lower for each negative one, which can be 100% of them, and that isn't added. The few drawn atoms leave the zero of the shifts with a hole unsure by about 0.04 eV, or 8% of a shift of 0.5 eV. In five defects' cells, a cutoff of 600 eV or four k-points moved r²SCAN's shifts by at most 0.01 eV, or 2% of their mean size. Between gases, such shifts were within about 5% of those of PySCF with all electrons, though each metal had only two or three gases. No larger cell was tried, and no second code has repeated a film.", "lab_check": "Against hydroxyls' measured O 1s shifts in eight crystalline hydroxides and oxyhydroxides, r²SCAN's were 14% (0.16 eV) off on average, mostly too small, which passes our bar of 25%. LAK's and HSE06's were 12% off. In amorphous InGaZnO₄, ZnGa₂O₄ and ZnAl₂O₄, seven separations of O 1s from a metal's line, less the same in that metal's own oxide, were 92% (0.23 eV) off in r²SCAN, which misses that bar, though the sources themselves scatter by 0.1 to 0.3 eV. The shifts of metal–metal bonds in GaSe and InSe had the right sign and were 33% too small, but are too few for a test. No shift at a vacancy or a hydride was checked.", "series": "XPS shifts: added H atoms in amorphous InGaZnO₄ of low density (4.75 g/cm³)", "cell": {"name": "cell 4, site 166", "atoms_with_no_defect": "In24 Ga24 Zn24 O96", "side_Å": 13.71, "film's_density_g/cm³": 4.75}, "charge": "+1", "hydrogen_is": "a hydroxyl", "atoms_within_4_Å_of_the_defect_or_described_below,_by_their_numbers_in_this_cell,_xyz_in_Å": "H 168: 0.00 0.00 0.00; O 139: -0.74 0.51 0.38; O 138: 0.92 -1.64 -1.54; O 113: -0.86 -2.22 0.81; Ga 43: -0.72 0.99 2.24; In 16: -1.23 2.50 -0.25; O 73: 2.50 -1.00 0.91; Ga 25: -0.37 -2.71 -0.87; Zn 49: -2.46 -1.14 1.19; O 90: 2.10 2.35 0.85; O 151: 0.82 0.74 3.12; Zn 70: 2.74 -1.91 -0.76; O 123: 2.87 1.27 -1.47; O 166: -2.06 -0.11 2.80; O 84: 0.31 3.13 -1.50; O 163: -0.91 2.77 1.92; Ga 30: 2.00 2.84 -0.95; In 7: 3.55 0.72 0.48; In 14: 1.98 -0.98 2.92; O 147: -3.16 1.99 -0.91; O 164: -3.69 -1.30 -0.21; Ga 39: 2.04 2.09 2.66; Zn 71: 0.90 -1.79 -3.45", "atoms": [{"line": "O 1s of atom 139", "is": "a hydroxyl's O", "neighbours_(and_how_many_O_each_metal_has)": "Ga at 1.92 Å (4 O), In at 2.15 Å (5 O); H at 0.973 Å", "from_the_defect_Å": 0.97, "in_the_perfect_film": "Ga at 1.85 Å (4 O), Zn at 1.96 Å (4 O), In at 2.04 Å (5 O)", "moved_from_there_Å": 0.15, "initial-state_shift_in_r²SCAN_eV": 1.26, "of_which_the_change_from_the_perfect_film_eV": 1.73, "shift_with_the_hole_eV": {"r²SCAN": 1.99, "LAK": 2.11, "HSE06": 2.01}}, {"line": "Ga 2p of atom 43", "is": "the most changed metal within 4 Å", "neighbours": "O at 1.79, 1.82, 1.82 and 1.92 Å; nearest metal Zn at 2.94 Å", "from_the_defect_Å": 2.55, "in_the_perfect_film": "O at 1.81, 1.84, 1.85 and 1.86 Å; nearest metal Zn at 2.70 Å", "moved_from_there_Å": 0.06, "initial-state_shift_in_r²SCAN_eV": 0.48, "of_which_the_change_from_the_perfect_film_eV": 0.64, "shift_with_the_hole_eV": {"r²SCAN": 0.55, "LAK": 0.55, "HSE06": 0.54}}], "other_atoms_within_4_Å": {"columns": "the atom (and its neighbours), its distance from the defect in Å, its initial-state shift in r²SCAN, and the change in that from the perfect film, in eV", "rows": ["O 138 (GaZn2) 2.43 -0.10 0.22", "O 113 (InGaZn) 2.51 0.00 0.09", "In 16 (5 O) 2.80 0.01 0.40", "O 73 (In2Zn) 2.85 -0.29 0.13", "Ga 25 (4 O) 2.87 0.19 0.09", "Zn 49 (4 O) 2.97 0.37 0.55", "O 90 (InGa2) 3.26 -0.04 0.11", "O 151 (InGa2) 3.31 0.57 0.24", "Zn 70 (4 O) 3.42 -0.42 0.19", "O 123 (InGa2) 3.47 0.19 0.07", "O 166 (GaZn3) 3.48 0.83 0.53", "O 84 (InGaZn) 3.49 0.04 0.20", "O 163 (InGa2) 3.49 0.18 0.48", "Ga 30 (4 O) 3.60 0.15 0.09", "In 7 (5 O) 3.65 -0.19 0.10", "In 14 (5 O) 3.66 0.03 0.12", "O 147 (In3) 3.84 -0.07 0.24", "O 164 (In2Zn) 3.92 0.18 0.11", "Ga 39 (4 O) 3.95 0.17 0.12", "Zn 71 (4 O) 3.99 0.15 0.04"]}, "initial-state_shifts_in_r²SCAN_of_the_cell's_95_O_other_than_a_hydroxyl's": {"mean_change_from_the_perfect_film_of_the_11_within_4_Å_eV": 0.22, "greatest_eV": {"here": 0.99, "at_the_same_sites_in_the_perfect_film": 0.94}, "number_over_+0.8_eV": {"here": 4, "at_the_same_sites_in_the_perfect_film": 2}}, "rough_addition_to_the_shifts_beside_the_defect_if_it_were_alone,_with_no_background_or_free_carriers,_as_a_point_charge_in_the_film's_calculated_static_permittivity_eV": 0.3, "mean_seconds_for_one_hole_on_16_vCPUs,_with_the_last_two_starting_from_r²SCAN's_orbitals": {"the start in PBEsol": 278, "r²SCAN": 456, "LAK": 552, "HSE06": 2384}, "run_times": ["r²SCAN ground state, with core levels and field gradients, in VASP, 2 runs (168 to 169 atoms): 566 to 1,316 s each on 16 vCPUs (Intel Xeon).", "single points with a core hole in r²SCAN, then LAK, then HSE06, in VASP, 2 runs (169 atoms): 3,625 to 3,717 s each on 16 vCPUs (AMD EPYC).", "LAK ground state, with core levels and field gradients, in VASP (169 atoms): 1,383 s on 16 vCPUs (AMD EPYC).", "HSE06 ground state, with core levels and field gradients, in VASP (169 atoms): 5,551 s on 16 vCPUs (AMD EPYC)."]}